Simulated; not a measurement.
{"formula": "CaCuZn3", "space_group": "Cmcm", "property": "electric field gradients and quadrupole couplings", "method": {"name": "r²SCAN", "program": "dft", "known_error": "In our tests on 74 crystals, 83 quadrupole couplings of various elements lay typically 10% from the measured ones, and within 25% four times in five, though small ones can be far off."}, "notes": ["The gradients are for atoms at rest. Vzz is the tensor's principal value of largest size. A coupling is the size of eQVzz/h, for the isotope's tabulated quadrupole moment Q (Stone, IAEA, INDC(NDS)-0833, 2021). A site's number counts its element's sites in the structure's order."], "caution": "Some of these results are doubtful; see the notes after them.", "structure": {"cell": {"a": 5.823, "b": 10.608, "c": 5.8}, "sites": [["Ca", "4c", 0, 0.2471, 0.25], ["Cu", "4c", 0, 0.6378, 0.25], ["Zn", "4c", 0, 0.8657, 0.25], ["Zn", "8e", 0.2641, 0, 0]], "relaxed_in": "r²SCAN", "starting_structure": "a calculated one from the Alexandria database"}, "values": {"sites": {"Ca": {"Vzz_1e21_V_per_m2": 1.34, "asymmetry": 0.14, "isotope": "43Ca", "quadrupole_coupling_size_MHz": 1.32, "highest_NQR_line_MHz": 0.282}, "Cu": {"Vzz_1e21_V_per_m2": -1.37, "asymmetry": 0.74, "Vzz_axis": "along b (towards a neighbouring Zn)", "isotope": "63Cu", "quadrupole_coupling_size_MHz": 7.28, "highest_NQR_line_MHz": 3.96}, "Zn1": {"Vzz_1e21_V_per_m2": -1.71, "asymmetry": 0.46, "isotope": "67Zn", "quadrupole_coupling_size_MHz": 5.04, "highest_NQR_line_MHz": 1.46}, "Zn2": {"Vzz_1e21_V_per_m2": -1.07, "asymmetry": 0.41, "isotope": "67Zn", "quadrupole_coupling_size_MHz": 3.15, "highest_NQR_line_MHz": 0.916}}}, "ground_state": {"method": "r²SCAN", "program": "dft", "energy_above_hull_meV_per_atom": 56, "magnetic_order": "none"}, "notes_on_the_results": {"notes": ["By Löwdin's projections, Cu's d orbitals hold 9.81 electrons, and dxy + dx²−y² − (dxz + dyz)/2 − dz² is 0.00, with z along the axis of Vzz. These counts move charge from anions to cations, so they compare only between sites with like neighbours, and to about 0.03 electron. A positive imbalance makes Vzz more positive, but uneven p orbitals, which aren't counted, often outweigh it.", "At Ca, Zn1 and Zn2, a coarser mesh of k-points may change the gradient by up to a quarter, or by 0.04 × 10²¹ V/m² where it is small."]}, "run_times": {"this_property": ["r²SCAN single point with electric field gradients, 2 runs (10 atoms): 15 s (1,024 k-points) and 17 s (2,352 k-points) on 16 vCPUs (AMD EPYC).", "r²SCAN single point (10 atoms, 560 k-points): 34 s on 4 vCPUs (AMD EPYC).", "Together these used 11 vCPU-minutes."]}}